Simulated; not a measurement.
{"formula": "Sc3Mn3Al7Si5", "space_group": "P6_3/mmc", "property": "relaxed structure and formation energy", "method": {"name": "r²SCAN", "program": "dft", "known_error": "On magnetic metals in our tests, it missed measured formation enthalpies by 0.08 eV per atom and volumes by 2% on average. Its competing phases and elements may have used one too. Put on one zero, their energies agreed within 0.13 meV per atom in nine of ten, but about one magnetic run in fifty ended in another state."}, "notes": ["A learned potential took the relaxation's first steps, and DFT finished it. No distortion of lower symmetry was looked for, except any that an order of spins or orbitals brings, so the crystal may be unstable against one.", "The hull is built from a list of measured and predicted phases of these elements, in the same method. Most of those were relaxed by a learned potential and then loosely by DFT, which in a few left the potential's cell as it was.", "In our tests the cohesive energies of 22 transition metals missed by 0.4 eV per atom on average, and a compound carries its elements' errors in proportion.", "The states at the Fermi level are averaged over about 0.1 eV.", "A label such as Al1 counts that element's sites, in the structure's order.", "Our list of phases has no other structure of this formula, so none was compared."], "caution": "Some of these results are doubtful; see the notes after them.", "values": {"formation_energy_eV_per_atom": -0.463, "energy_above_hull_meV_per_atom": 9, "cohesive_energy_eV_per_atom": 4.37, "band_gap_eV": 0.0, "states_at_fermi_level_per_eV_per_atom": 0.14, "unenhanced_sommerfeld_coefficient_mJ_per_K2_per_mol_of_atoms": 0.33, "density_g_per_cm3": 3.95, "volume_Å3_per_atom": 14.68, "magnetic_order": "antiferromagnetic", "kind_of_order_is_decided_in_this_method": true, "net_moment_μB_per_formula_unit": 0.0, "dimensions_of_bonding": 3, "is_polar": false, "nearest_neighbours_Å": {"Mn–Si": 2.38, "Mn–Al": 2.51, "Sc–Si": 2.68, "Al–Al": 2.75}, "neighbours": {"Sc": "4 Si (2 at 2.68 and 2 at 2.83 Å), 7 Al (1 at 2.87, 2 at 2.98 and 4 at 3.05 Å), 4 Mn at 3.12 Å and 2 Sc at 3.30 Å", "Mn": "4 Si (2 at 2.38 and 2 at 2.41 Å), 4 Al at 2.51 Å and 4 Sc at 3.12 Å [icosahedron]", "Al1": "6 Al at 2.80 Å and 3 Sc at 2.87 Å", "Al2": "2 Mn at 2.51 Å, 3 Si (2 at 2.61 and 1 at 2.64 Å), 4 Al (2 at 2.75, 1 at 2.80 and 1 at 3.03 Å) and 3 Sc (1 at 2.98 and 2 at 3.05 Å) [distorted icosahedron]", "Si1": "3 Mn at 2.41 Å, 3 Al at 2.64 Å and 3 Sc at 2.68 Å", "Si2": "2 Mn at 2.38 Å, 4 Al at 2.61 Å, 2 Si at 2.65 Å and 2 Sc at 2.83 Å"}, "lowest_mixture_of_other_formulas": [{"formula": "MnAlSi", "space_group": "P4/nmm", "share_of_atoms": 0.5, "formation_energy_eV_per_atom": -0.319, "structure_is_from": "our own calculations"}, {"formula": "Sc2AlSi2", "space_group": "P4/mbm", "share_of_atoms": 0.278, "formation_energy_eV_per_atom": -0.739, "structure_is_from": "the Materials Project"}, {"formula": "ScAl3", "space_group": "Pm-3m", "share_of_atoms": 0.222, "formation_energy_eV_per_atom": -0.481, "structure_is_from": "the Materials Project"}], "energy_above_that_mixture_meV_per_atom": 9}, "measured": ["Measured at 299 K: a = 8.352 Å and c = 9.084 Å (He et al., Inorganic Chemistry, 2014; COD 4340886). The relaxed volume is 3.7% smaller. In the measured cell, the relaxed fractional coordinates put every atom within 0.03 Å of its measured place.", "Measured: volume 15.24 Å³/atom (299 K, diffraction)."], "structure": {"cell": {"a": 8.278, "c": 8.902}, "sites": [["Sc", "6h", 0.2005, 0.401, 0.25], ["Mn", "6g", 0.5, 0, 0], ["Al", "2b", 0, 0, 0.25], ["Al", "12k", 0.1643, 0.3286, 0.58], ["Si", "4f", "1/3", "2/3", 0.0374], ["Si", "6h", 0.5598, 0.1196, 0.25]], "relaxed_in": "r²SCAN", "before_relaxation": {"source": "a measured one from the Crystallography Open Database", "space_group": "P6_3/mmc", "cell": {"a": 8.352, "c": 9.084}, "sites": [["Sc", "6h", 0.2004, 0.4008, 0.25], ["Mn", "6g", 0.5, 0, 0], ["Al", "2b", 0, 0, 0.25], ["Al", "12k", 0.1632, 0.3264, 0.5794], ["Si", "4f", "1/3", "2/3", 0.0403], ["Si", "6h", 0.5599, 0.1198, 0.25]]}}, "notes_on_the_results": {"notes": ["The formation energy is relative to hcp Sc (ferromagnetic in r²SCAN, unlike the real metal; the moments lower it by about 40 meV per atom), antiferromagnetic δ-Mn (lower in r²SCAN than its usual form), fcc Al and diamond Si.", "The relaxed crystal is itself among the listed phases, one from the Materials Project, and the Materials Project or the COD lists a sample in its space group.", "DFT often gives a metal weak moments that the real one lacks, so this one's may not be real."]}, "run_times": {"relaxation_and_ground_state": ["The learned potential PET-OMat, first guess at the structure, which DFT may not use (36 atoms): 11 s on 4 vCPUs (Intel Xeon).", "r²SCAN single point (36 atoms, 3×3×3 k-mesh, spin-polarised): 40 s on 4 vCPUs (AMD EPYC).", "r²SCAN single point, 21 runs: from 11 s (36 atoms, 5×5×5 k-mesh, light settings) to 3.6 min (72 atoms, 90 k-points, spin-polarised, light settings) on 16 vCPUs (AMD EPYC), summing to 17 min.", "r²SCAN relaxation, 4 runs (36 atoms, spin-polarised): from 33 s (5×5×5 k-mesh, 6 steps) to 93 s (100 k-points, 8 steps) on 16 vCPUs (AMD EPYC), summing to 4.6 min.", "r²SCAN single point, 7 runs (spin-polarised, light settings): from 95 s to 12 min (both of those: 36 atoms, 5×5×5 k-mesh) on 16 vCPUs (AMD EPYC), summing to 60 min.", "r²SCAN single point with band energies (36 atoms, 6×6×6 k-mesh, bands at 75 k-points, spin-polarised): 75 s on 16 vCPUs (AMD EPYC).", "Together these used 22 vCPU-hours."]}}